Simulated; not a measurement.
{"formula": "Pd3In", "space_group": "Pmmn", "property": "electric field gradients and quadrupole couplings", "method": {"name": "r²SCAN", "program": "our DFT code", "known_error": "In our tests on 74 crystals, 83 quadrupole couplings of various elements lay typically 10% from the measured ones, and within 25% four times in five, though small ones can be far off."}, "notes": ["The gradients are for atoms at rest. Vzz is the tensor's principal value of largest size. A coupling is the size of eQVzz/h, for the isotope's tabulated quadrupole moment Q (Stone, IAEA, INDC(NDS)-0833, 2021). A site's number counts its element's sites in the structure's order.", "Spin–orbit coupling is left out, which can move the gradients at and beside In. In our tests it moved some heavy elements' by next to nothing, and Bi's in Bi₂Se₃ by over half."], "caution": "Some of these results are doubtful; see the notes after them.", "values": {"sites": {"Pd1": {"Vzz_1e21_V_per_m2": 1.46, "asymmetry": 0.34, "isotope": "105Pd", "quadrupole_coupling_size_MHz": 23.3, "highest_NQR_line_MHz": 6.83}, "Pd2": {"Vzz_1e21_V_per_m2": -1.95, "asymmetry": 0.92, "isotope": "105Pd", "quadrupole_coupling_size_MHz": 31.1, "highest_NQR_line_MHz": 8.35}, "In": {"Vzz_1e21_V_per_m2": -1.46, "asymmetry": 0.08, "Vzz_axis": "along c", "isotope": "115In", "quadrupole_coupling_size_MHz": 27.3, "highest_NQR_line_MHz": 4.55}}}, "structure": {"origin_choice": 2, "cell": {"a": 4.613, "b": 5.813, "c": 4.77}, "sites": [["Pd", "2a", 0.25, 0.25, 0.1854], ["Pd", "4e", 0.25, 0.5014, 0.681], ["In", "2b", 0.25, 0.75, 0.1806]], "relaxed_in": "r²SCAN", "starting_structure": "a calculated one from the Alexandria database"}, "ground_state": {"method": "r²SCAN", "program": "our DFT code", "energy_above_hull_meV_per_atom": 14, "magnetic_order": "none"}, "notes_on_the_results": {"notes": ["By Löwdin's projections, In's p orbital along the axis of Vzz holds 0.69 electrons, and the two across it 0.68 each on average. These counts move charge from anions to cations, so they compare only between sites with like neighbours, and to about 0.03 electron. In our tests an imbalance of under 0.2 electron followed the gradient poorly.", "The gradient at Pd1 and Pd2 is what is left of large parts that cancel. In our repeats of gradients over 0.3 × 10²¹ V/m² that passed our other checks, our DFT code's and VASP's sizes differed by over a quarter at 3 of 36 sites of Pd and 12 of 55 of Pt.", "At Pd1 and Pd2, a coarser mesh of k-points may change the gradient by up to a quarter, or by 0.04 × 10²¹ V/m² where it is small.", "Where the asymmetry is near 1, Vzz's sign and axis say little.", "The remaining notes are on the crystal's structure and ground state.", "The crystal lies 14 meV per atom above another structure of this formula, one from the Materials Project in space group I4/mmm."]}, "run_times": {"this_property": ["Our DFT code, r²SCAN single point with electric field gradients, 2 runs (8 atoms): 9 s (1,440 k-points) and 17 s (3,120 k-points) on 16 vCPUs (AMD EPYC).", "Our DFT code, r²SCAN single point (8 atoms, 672 k-points): 41 s on 4 vCPUs (Intel Xeon).", "Together these used 9.7 vCPU-minutes."]}}